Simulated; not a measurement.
{"formula": "Sr3InP", "space_group": "C2/m", "property": "plasma frequency and Fermi velocity", "method": {"name": "r²SCAN+rVV10", "program": "The DFT code and BoltzTraP2 26.3.1", "known_error": "In our tests on 28 metals, its plasma frequencies missed the measured ones by 13% in the median and were mostly too high, most of all in the magnets Fe and FeSn, at 1.7 and 2.6 times the measured."}, "notes": ["BoltzTraP2 interpolated the bands from 9434 irreducible k-points. The sums over the Fermi surface are at 300 K, without spin–orbit coupling. The plasma frequency is Drude's, unscreened. All electrons are taken to have one mean free path λ, which isn't calculated. Correlations that make electrons heavier are left out."], "structure": {"cell": {"a": 13.725, "b": 5.977, "c": 9.32, "beta": 105.85}, "sites": [["Sr", "4i", 0.08, 0, 0.2137], ["Sr", "4i", 0.1821, 0, 0.6362], ["Sr", "4i", 0.3593, 0, 0.1025], ["In", "4i", 0.4136, 0, 0.5592], ["P", "4i", 0.1394, 0, 0.9322]], "relaxed_in": "r²SCAN+rVV10", "starting_structure": "a calculated one from the Alexandria database"}, "values": {"plasma_frequency_eV": 1.52, "rms_fermi_velocity_1e5_m_per_s": 3.08, "resistivity_times_mean_free_path_1e-16_ohm_m2": 72.1, "lowest_plasma_frequency_eV": 0.5, "highest_plasma_frequency_eV": 2.41, "resistivity_times_mean_free_path_along_best_axis_1e-16_ohm_m2": 30.7, "resistivity_times_mean_free_path_along_worst_axis_1e-16_ohm_m2": 499}, "ground_state": {"method": "r²SCAN+rVV10", "program": "dft", "energy_above_hull_meV_per_atom": 70, "magnetic_order": "none"}, "notes_on_the_results": {"notes": ["The plasma frequency is 2.41 eV along a, 0.94 along b and 0.50 normal to the ab plane, with a root mean square of 1.52. On their own k-mesh, these sums have 0.34 states per eV and atom at the Fermi level.", "The resistivity times λ is 30.7 × 10⁻¹⁶ Ω m² along a, 141 along b and 499 normal to the ab plane, with a harmonic mean of 72.1."]}, "run_times": {"this_property": ["r²SCAN+rVV10 single point with band energies, 15 runs (10 atoms, 162 k-points): from 11 s (bands at 164 k-points) to 1.9 min (bands at 1,786 k-points) on 16 vCPUs, summing to 10 min.", "BoltzTraP2, band interpolation and Boltzmann transport, 4 runs (10 atoms, 2 bands): from 2 s (69 irreducible k-points) to 5 s (1,171 irreducible k-points) on 4 vCPUs (AMD EPYC), summing to 12 s.", "BoltzTraP2, band interpolation and Boltzmann transport, 2 runs (10 atoms, 2 bands): 52 s (3,572 irreducible k-points) and 3.6 min (9,434 irreducible k-points) on 32 vCPUs.", "Together these used 5.1 vCPU-hours."]}}